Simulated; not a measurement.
{"formula": "BaNi2P4", "space_group": "I4/mmm", "property": "plasma frequency and Fermi velocity", "method": {"name": "r²SCAN", "program": "The DFT code and BoltzTraP2 26.3.1", "known_error": "In our tests on 28 metals, its plasma frequencies missed the measured ones by 13% in the median and were mostly too high, most of all in the magnets Fe and FeSn, at 1.7 and 2.6 times the measured."}, "notes": ["BoltzTraP2 interpolated the bands from 405 irreducible k-points. The sums over the Fermi surface are at 300 K, without spin–orbit coupling. The plasma frequency is Drude's, unscreened. All electrons are taken to have one mean free path λ, which isn't calculated. Correlations that make electrons heavier are left out."], "structure": {"cell": {"a": 6.538, "c": 5.744}, "sites": [["Ba", "2a", 0, 0, 0], ["Ni", "4d", 0, 0.5, 0.25], ["P", "8j", 0.257, 0.5, 0]], "relaxed_in": "r²SCAN", "starting_structure": "a calculated one from the Materials Project"}, "values": {"plasma_frequency_eV": 3.54, "rms_fermi_velocity_1e5_m_per_s": 4.78, "resistivity_times_mean_free_path_1e-16_ohm_m2": 19.8, "lowest_plasma_frequency_eV": 3.36, "highest_plasma_frequency_eV": 3.63, "resistivity_times_mean_free_path_along_best_axis_1e-16_ohm_m2": 19.3, "resistivity_times_mean_free_path_along_worst_axis_1e-16_ohm_m2": 21.1}, "ground_state": {"method": "r²SCAN", "program": "dft", "energy_above_hull_meV_per_atom": 0, "magnetic_order": "none"}, "notes_on_the_results": {"notes": ["The plasma frequency is 3.63 eV in the ab plane and 3.36 along c, with a root mean square of 3.54.", "The resistivity times λ is 19.3 × 10⁻¹⁶ Ω m² in the ab plane and 21.1 along c, with a harmonic mean of 19.8."]}, "run_times": {"this_property": ["r²SCAN single point with band energies, 2 runs (7 atoms, 7×7×7 k-mesh): 5 s (bands at 66 k-points) and 8 s (bands at 163 k-points) on 4 vCPUs (AMD EPYC).", "r²SCAN single point with band energies, 3 runs (7 atoms, 7×7×7 k-mesh): from 7 s (bands at 320 k-points) to 14 s (bands at 405 k-points) on 16 vCPUs, summing to 30 s.", "BoltzTraP2, band interpolation and Boltzmann transport, 3 runs (7 atoms, 3 bands): from 4 s (405 irreducible k-points) to 6 s (163 irreducible k-points) on 4 vCPUs (Intel Xeon), summing to 15 s.", "Together these used 9.9 vCPU-minutes."]}}